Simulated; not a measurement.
{"formula": "CaPd2Al9", "space_group": "I4_1/amd", "property": "Bader charges", "method": {"name": "r²SCAN, with Bader's analysis of the density", "program": "our DFT code", "known_error": "In our tests on over 100 crystals, our DFT code's and VASP's mean charges of an element differed by 0.01 e in the median, and by about 0.3 e at most, in perchlorates, where our DFT code's match a calculation with all the electrons."}, "notes": ["Sites are numbered by element in the order of the structure's list, and are given only where an element's atoms differ by 0.05 e or more.", "A Bader charge is not an oxidation state: in a salt it's usually smaller, and in an alloy it also counts how the atoms share the space.", "Our own script averages the atoms' charges, and gives any maximum of the density on a bond between two like atoms of a non-metal or metalloid to those atoms.", "Electrons between the atoms, as in an electride, count as an atom's unless the density has a maximum there."], "values": {"mean_charges_e": {"Ca": 1.37, "Pd": -3.1, "Al": 0.54}, "charges_of_unlike_sites_e": {"Al1": 0.83, "Al2": 0.5}, "mean_basin_volumes_Å3": {"Ca": 14.6, "Pd": 29.4, "Al": 14.6}}, "structure": {"origin_choice": 2, "cell": {"a": 10.778, "c": 7.044}, "sites": [["Ca", "4a", 0, 0.75, 0.125], ["Pd", "8d", 0, 0, 0.5], ["Al", "4b", 0, 0.25, 0.375], ["Al", "32i", 0.1222, 0.049, 0.182]], "relaxed_in": "r²SCAN", "starting_structure": "a calculated one from the Alexandria database"}, "ground_state": {"method": "r²SCAN", "program": "our DFT code", "energy_above_hull_meV_per_atom": 50, "magnetic_order": "none"}, "run_times": {"this_property": ["Our DFT code, r²SCAN single point with Bader charges (24 atoms, 256 k-points): 16 s on 16 vCPUs (AMD EPYC)."]}}